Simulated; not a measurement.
{"formula": "ScAlO3", "space_group": "Pnma", "property": "the elastic constants, and the bulk, shear and Young's moduli", "method": {"name": "small strains, starting from the crystal as relaxed in rVV10", "program": "VASP 6.6.1", "run_in": "rVV10", "as_run": ["VASP strained the relaxed crystal, in rVV10."], "in_general": "The cell is strained slightly along each independent direction, its atoms are relaxed, and the elastic constants are read from the stresses, in the ground state's own method and magnetic order. The moduli are Hill's means for a dense polycrystal at 0 K. They say how a perfect crystal gives at first, and nothing of when it yields or breaks. Our DFT code, VASP or ABINIT gives the forces and stresses, and our own scripts fit the constants to them. Outside our DFT code they also relax the atoms, and they correct VASP's stress for its cutoff."}, "notes": ["VASP strained the relaxed crystal, in rVV10."], "values": {"bulk_modulus_in_GPa": 207, "shear_modulus_in_GPa": 116, "Young's_modulus_in_GPa": 293}, "structure": {"cell": {"a": 5.276, "b": 7.313, "c": 4.984}, "sites": [["Sc", "4c", 0.0679, 0.25, 0.4789], ["Al", "4a", 0, 0, 0], ["O", "4c", 0.4539, 0.25, 0.6226], ["O", "8d", 0.1946, 0.5625, 0.6913]], "relaxed_in": "rVV10", "starting_structure": "a measured one from the Crystallography Open Database"}, "notes_on_the_results": {"notes": ["Elastic constants in GPa (atoms relaxed under strains of about 1%, x along a and y in the plane of a and b): C₁₁ = 418, C₁₂ = 147, C₁₃ = 125, C₂₂ = 283, C₂₃ = 130, C₃₃ = 376, C₄₄ = 113, C₅₅ = 105, C₆₆ = 148.", "A polycrystal, by Hill's mean: bulk modulus 207 GPa, shear modulus 116 GPa, Young's modulus 293 GPa, Poisson's ratio 0.26."]}, "run_times": {"this_calculation": ["The learned potential PET-OMat, finite-difference Hessian to precondition DFT's relaxation, 7 runs (20 atoms): 10 to 13 s each on 4 vCPUs (AMD EPYC), summing to 83 s.", "VASP, rVV10 relaxation in a fixed cell for the elastic constants, 7 runs (20 atoms, 96 k-points): from 2.1 min (2 steps) to 5.4 min (3 steps) on 32 vCPUs, summing to 23 min.", "Together these used 13 vCPU-hours."]}}